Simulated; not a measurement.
{"formula": "LaBi", "space_group": "Fm-3m", "property": "Seebeck coefficient against doping and temperature", "of": {"carriers": "holes"}, "method": {"name": "Boltzmann equation at a constant relaxation time, on HSE06's bands with spin–orbit coupling, as our own script fitted them to its levels and r²SCAN's", "program": "The DFT code and BoltzTraP2 26.3.1", "known_error": "In our tests on five undoped semimetals at 300 K, it had the wrong sign in two, and missed the measured coefficients by 8 to 79 μV/K, while it gave another, Fe₂VAl, a false gap of about 1 eV. In later tests with the DFT code on ScAs and WSi₂, whose bands overlap by over 1 eV, it had the right signs, and missed their small coefficients by up to 7 μV/K. Our only test on a doped crystal whose bands overlap by over 0.1 eV in r²SCAN was Cu₃SbSe₄, which is really a semiconductor, and there it missed measured coefficients by up to 370 μV/K."}, "notes": ["BoltzTraP2 interpolated the bands from 571 k-points that symmetry leaves distinct, and misses further points near the edges by about 1 meV.", "Each mass is that of one parabolic band with as many holes and the same conductivity or Seebeck coefficient. Those are of the holes alone, and count the undoped crystal's own among them.", "While one sign of carrier conducts, the coefficient depends on how the relaxation time changes with energy, and not on its length. The second set of values has scattering in proportion to the density of states, which in doped crystals missed measurements by more, nearly always falling short, and sometimes had the wrong sign. Among undoped semimetals it had the measured sign in CoSi, NbP, NbAs, TaAs and ScAs, but on r²SCAN's bands not in Fe₂VAl.", "Doping only moves the Fermi level in the static crystal's bands, which is crude at 10²¹ per cm³. Phonon drag and polarons are left out, and whether the crystal can be so doped or so heated isn't calculated."], "caution": "Some of these results are doubtful; see the notes after them.", "values": {"net_doping_per_cm3": [1e+18, 1e+19, 1e+20, 1e+21], "seebeck_coefficient_microvolt_per_K": {"300 K": [-10, -10, -9, 21], "600 K": [-18, -18, -16, 33], "900 K": [-21, -21, -17, 39]}, "seebeck_coefficient_with_scattering_by_density_of_states_microvolt_per_K": {"300 K": [-3, -3, -1, -2], "600 K": [-2, -2, 0, 2], "900 K": [0, 0, 1, 4]}, "conductivity_over_relaxation_time_1e18_per_ohm_m_s": {"300 K": [82, 82, 79, 87], "600 K": [83, 83, 81, 90], "900 K": [86, 86, 84, 94]}, "undoped_seebeck_coefficient_microvolt_per_K": {"300 K": -10, "600 K": -18, "900 K": -21}, "undoped_seebeck_coefficient_with_scattering_by_density_of_states_microvolt_per_K": {"300 K": -3, "600 K": -2, "900 K": -1}, "undoped_conductivity_over_relaxation_time_1e18_per_ohm_m_s": {"300 K": 82, "600 K": 83, "900 K": 86}, "undoped_carriers_of_each_sign_per_cm3": {"300 K": 3.6e+20, "600 K": 3.7e+20, "900 K": 4e+20}, "fermi_level_below_the_valence_band_top_eV": {"300 K": [0.65, 0.66, 0.68, 0.96], "600 K": [0.66, 0.66, 0.68, 0.95], "900 K": [0.66, 0.66, 0.69, 0.94]}, "conductivity_mass_in_electron_masses": {"300 K": [0.25, 0.25, 0.25, 0.32], "600 K": [0.25, 0.25, 0.26, 0.33], "900 K": [0.26, 0.26, 0.27, 0.33]}, "seebeck_mass_in_electron_masses": {"300 K": [0.32, 0.32, 0.33, 0.73], "600 K": [0.34, 0.34, 0.35, 0.68], "900 K": [0.37, 0.37, 0.39, 0.66]}, "highest_power_factor_over_relaxation_time_1e10_W_per_m_K2_s": {"300 K": 3.7, "600 K": 9.5, "900 K": 14}, "doping_at_that_power_factor_per_cm3": {"300 K": 1e+21, "600 K": 1e+21, "900 K": 1e+21}, "seebeck_coefficient_at_that_power_factor_microvolt_per_K": {"300 K": 21, "600 K": 33, "900 K": 39}, "overlap_of_these_bands_eV": 0.91}, "structure": {"cell": {"a": 6.626}, "sites": [["La", "4a", 0, 0, 0], ["Bi", "4b", 0.5, 0.5, 0.5]], "relaxed_in": "r²SCAN+rVV10", "starting_structure": "a calculated one from the Materials Project"}, "ground_state": {"method": "r²SCAN+rVV10", "program": "dft", "energy_above_hull_meV_per_atom": 0, "magnetic_order": "none"}, "notes_on_the_results": {"notes": ["The bands are r²SCAN's, corrected by a fit to HSE06's own levels at 58 k-points. Near the edges the fit misses a point that is left out of it by about 5 meV, on average.", "The bands have an overlap of 0.91 eV, against an overlap of 0.56 eV in r²SCAN with spin–orbit coupling. A narrow gap or an overlap can change much with the method, and these results with it. HSE06 places f bands only roughly, so these results would be unreliable if the narrow f bands of La lay near a band edge, which this calculation doesn't tell.", "Within 0.3 eV of their top, the valence bands have maxima at Γ (one valley, shared by 2 bands).", "If the real crystal has a gap, even HSE06 may leave it too narrow or closed, since the structure was relaxed without one, which can move the bonds that set it.", "The undoped crystal's own electrons and holes change the coefficient by 10 μV/K or more up to 10²⁰ per cm³ at 300 K, up to 10²⁰ at 600 K and up to 10²¹ at 900 K, and the second set's often at heavier doping and lower temperature too. Those values, of which some even have their sign reversed, hang on the overlap, and on giving electrons and holes the same relaxation time.", "The undoped values hang on the overlap, and the coefficient above all on the assumption that electrons and holes have the same relaxation time.", "The highest power factor is sought among the dopings of 10¹⁷ to 10²¹ per cm³ that give the coefficient the carriers' own sign, and leave the Fermi level within 0.5 eV of the overlap. At 300, 600 and 900 K it is still rising at one of those limits. At 300, 600 and 900 K its coefficient is under 100 μV/K in size, so the carriers' own conduction of heat would leave a poor thermoelectric.", "The remaining notes are on the crystal's structure and ground state.", "Spin–orbit coupling takes the ground state's density of states at the Fermi level from 0.08 to 0.16 per eV per atom."]}, "run_times": {"this_property": ["r²SCAN single point, 2 runs (2 atoms): 4 s (5×5×5 k-mesh) and 7 s (14×14×14 k-mesh) on 4 vCPUs (AMD EPYC).", "r²SCAN single point with band energies, 3 runs (2 atoms, 9×9×9 k-mesh): from 5 s (bands at 5 k-points) to 8 s (bands at 332 k-points) on 4 vCPUs (AMD EPYC), summing to 20 s.", "r²SCAN+SOC single point with band energies, 8 runs (2 atoms, 9×9×9 k-mesh): from 10 s (bands at 10 k-points) to 24 s (bands at 176 k-points) on 4 vCPUs (AMD EPYC), summing to 2.0 min.", "Gaussian-process model of a hybrid's correction to the bands, 3 runs: 2 s each on 4 vCPUs (AMD EPYC), summing to 6 s.", "HSE06+SOC single point with band energies, 2 runs (2 atoms, 5×5×5 k-mesh, light settings): 3.1 min (bands at 20 k-points) and 4.9 min (bands at 28 k-points) on 16 vCPUs (AMD EPYC).", "BoltzTraP2, band interpolation and Boltzmann transport (2 atoms, 6 bands, 571 irreducible k-points): 32 s on 4 vCPUs (AMD EPYC).", "BoltzTraP2, band interpolation and search for valleys (2 atoms, 6 bands, 571 irreducible k-points): 34 s on 4 vCPUs (AMD EPYC).", "Together these used 2.4 vCPU-hours."]}}